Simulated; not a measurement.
{"formula": "Y2ScInS6", "space_group": "R3", "property": "point defect", "of": {"defect": "F on S's site", "site": ["S", "9b", 0.0415, 0.348, 0.7683]}, "method": {"name": "HSE06 supercell at one k-point, with the atoms held where r²SCAN left them after a search in PBEsol, and corrected for its size", "program": "VASP 6.6.1, with our DFT code for the band gap and the permittivities, and pydefect 0.10.1 for the correction"}, "notes": ["Charges from +1 to −1 were calculated, in a supercell of 50 atoms whose images lie 9.8 Å apart. There, at one mean-value k-point, away from Γ, VASP relaxed twelve defect structures with PBEsol, and then, with r²SCAN, the best at each charge that the defect held. A relaxation stops, often at its first step in the second functional, once it is predicted to gain under 4 meV more in the first or 8 meV in the second, and that gain is counted. One that runs out of steps may have up to 50 meV left. The size correction (after Kumagai and Oba) uses a static permittivity of 18 to 20 by axis. Of two sites it is on the one that is lowest at a charge of +1, by 0.21 eV in PBEsol. Its other charges were started only there, and on another site its levels may differ.", "Only the nearest neighbours are listed, so longer bonds may be left out.", "The remaining notes are on the crystal's structure and ground state.", "The gap in r²SCAN is typically 20 to 30% too narrow, by our tests."], "caution": "Some of these results are doubtful; see the notes after them.", "values": {"host_band_gap_eV": 2.65, "stable_charges": [1, -1], "transition_levels": [{"charges": "+1/-1", "above_valence_band_eV": 2.45, "below_conduction_band_eV": 0.2}]}, "structure": {"cell": {"a": 6.731, "c": 17.961}, "sites": [["Y", "3a", 0, 0, 0], ["Y", "3a", 0, 0, 0.4954], ["Sc", "3a", 0, 0, 0.6978], ["In", "3a", 0, 0, 0.2024], ["S", "9b", 0.0415, 0.348, 0.7683], ["S", "9b", 0.0427, 0.684, 0.2684]], "relaxed_in": "r²SCAN", "starting_structure": "a calculated one from the Alexandria database"}, "ground_state": {"method": "r²SCAN", "program": "our DFT code", "energy_above_hull_meV_per_atom": 52, "magnetic_order": "none"}, "notes_on_the_results": {"notes": ["VASP then ran HSE06 on three of the defect's structures and on the perfect cell, with the atoms held. Those are the states that were stable in r²SCAN or might become so, and the hybrid hasn't tested any other charge. The valence-band top is the perfect cell's highest level, moved by r²SCAN's step from its k-point to the true top, and the gap of 2.6 eV is HSE06's by our DFT code.", "As the Fermi level rises through the gap, the defect's charge goes from +1 to −1. (+1/−1) lies 2.45 eV above the valence-band top and 0.20 eV below the conduction-band bottom. It takes more than one electron at once (negative U), and there the charge 0 lies 0.13 eV higher.", "Counting from the valence-band top, the study from r²SCAN's energies, in the same gap, has (+1/−1) at 2.36 eV.", "At a charge of +1, it has 1 Sc at 2.12 Å and 1 Y at 2.28 Å, where S had 1 Sc at 2.55 Å, 2 Y at 2.70 to 2.75 Å and 1 In at 2.74 Å (of which 1 Y is now 3.22 Å away and 1 In is now 3.60 Å away), and lies 0.5 Å off the site. At a charge of −1, it has 1 Sc at 2.14 Å and 2 Y at 2.37 to 2.90 Å, where S had 1 Sc at 2.55 Å, 2 Y at 2.70 to 2.75 Å and 1 In at 2.74 Å (of which 1 In is now 3.28 Å away), and lies 0.6 Å off the site.", "HSE06 often makes so wide a gap too narrow, by a few tenths of an eV or, in the widest, by over 2 eV, so levels may lie further from one edge or both than is given, and one just inside the true gap may be missed."], "on_the_method": {"known_error": "Twenty donors' levels were 0.13 eV from measured ones on average, but the eight deeper than 0.1 eV were 0.3 off and the worst 1.2."}}, "run_times": {"this_property": ["Our DFT code, r²SCAN single point (10 atoms, 50 k-points): 8 s on 4 vCPUs (Intel Xeon).", "Our DFT code, HSE06 single point with band energies (10 atoms, 50 k-points, bands at 2 k-points): 43 s on 16 vCPUs (AMD EPYC).", "Our DFT code, r²SCAN single point with band energies (10 atoms, 98 k-points, bands at 4 k-points): 13 s on 4 vCPUs (Intel Xeon).", "Our DFT code, r²SCAN DFPT Γ-point phonons, permittivity and Born charges with their ground state (10 atoms, 4×4×4 k-mesh, further k-points of its own for the field's response): 39 s on 16 vCPUs (Intel Xeon).", "pydefect, finite-size charge corrections, 13 runs: 2 to 3 s each on 4 vCPUs, summing to 34 s.", "Its runs, timed or not, include those on the perfect crystal, and the semilocal search for the defect's structures."]}}